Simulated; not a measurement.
{"formula": "TiFe", "space_group": "Pm-3m", "property": "Seebeck coefficient against doping and temperature", "of": {"carriers": "electrons"}, "method": {"name": "Boltzmann equation at a constant relaxation time, on r²SCAN's bands with spin–orbit coupling", "program": "The DFT code and BoltzTraP2 26.3.1", "known_error": "In our tests on six undoped semimetals at 300 K, it had the wrong sign in four, and missed the measured coefficients by 9 to 177 μV/K. In later tests with the DFT code on ScAs and WSi₂, whose bands overlap by over 1 eV, it had the right signs, and missed their small coefficients by up to 7 μV/K. Our only test on a doped crystal whose bands overlap by over 0.1 eV in r²SCAN was Cu₃SbSe₄, which is really a semiconductor, and there it missed measured coefficients by up to 340 μV/K."}, "notes": ["Each mass is that of one parabolic band with as many electrons and the same conductivity or Seebeck coefficient. Those are of the electrons alone, and count the undoped crystal's own among them.", "While one sign of carrier conducts, the coefficient depends on how the relaxation time changes with energy, and not on its length. The second set of values has scattering in proportion to the density of states, which in doped crystals missed measurements by more, nearly always falling short, and sometimes had the wrong sign. Among undoped semimetals it had the measured sign in CoSi, NbP, NbAs, TaAs and ScAs, but on r²SCAN's bands not in Fe₂VAl.", "Doping only moves the Fermi level in the static crystal's bands, which is crude at 10²¹ per cm³. Phonon drag and polarons are left out, and whether the crystal can be so doped or so heated isn't calculated."], "caution": "Some of these results are doubtful; see the notes after them.", "values": {"net_doping_per_cm3": [1e+18, 1e+19, 1e+20, 1e+21], "seebeck_coefficient_microvolt_per_K": {"300 K": [4, 4, 4, 4], "600 K": [8, 8, 8, 7], "900 K": [12, 12, 12, 9]}, "seebeck_coefficient_with_scattering_by_density_of_states_microvolt_per_K": {"300 K": [6, 6, 6, 6], "600 K": [11, 11, 11, 13], "900 K": [18, 18, 18, 21]}, "conductivity_over_relaxation_time_1e18_per_ohm_m_s": {"300 K": [280, 280, 280, 270], "600 K": [280, 280, 280, 270], "900 K": [290, 290, 280, 280]}, "undoped_seebeck_coefficient_microvolt_per_K": {"300 K": 4, "600 K": 8, "900 K": 12}, "undoped_seebeck_coefficient_with_scattering_by_density_of_states_microvolt_per_K": {"300 K": 6, "600 K": 11, "900 K": 18}, "undoped_conductivity_over_relaxation_time_1e18_per_ohm_m_s": {"300 K": 280, "600 K": 280, "900 K": 290}, "undoped_carriers_of_each_sign_per_cm3": {"300 K": 2.4e+21, "600 K": 2.4e+21, "900 K": 2.5e+21}, "fermi_level_above_the_conduction_band_bottom_eV": {"300 K": [0.63, 0.63, 0.64, 0.7], "600 K": [0.63, 0.63, 0.64, 0.7], "900 K": [0.63, 0.63, 0.63, 0.69]}, "conductivity_mass_in_electron_masses": {"300 K": [0.68, 0.68, 0.68, 0.72], "600 K": [0.69, 0.69, 0.69, 0.73], "900 K": [0.71, 0.71, 0.71, 0.75]}, "seebeck_mass_in_electron_masses": {"300 K": [1.0, 1.0, 1.0, 1.1], "600 K": [1.0, 1.0, 1.0, 1.1], "900 K": [1.1, 1.1, 1.1, 1.2]}, "overlap_of_these_bands_eV": 1.34}, "structure": {"cell": {"a": 2.938}, "sites": [["Ti", "1a", 0, 0, 0], ["Fe", "1b", 0.5, 0.5, 0.5]], "relaxed_in": "r²SCAN", "starting_structure": "a measured one from the Crystallography Open Database"}, "ground_state": {"method": "r²SCAN", "program": "dft", "energy_above_hull_meV_per_atom": 0, "magnetic_order": "none"}, "notes_on_the_results": {"notes": ["The undoped crystal's own electrons and holes change the coefficient by 10 μV/K or more up to 10²¹ per cm³ at 300 K, up to 10²¹ at 600 K and up to 10²¹ at 900 K, and the second set's often at heavier doping and lower temperature too. Those values, of which some even have their sign reversed, hang on the overlap, and on giving electrons and holes the same relaxation time. HSE06 gives these bands no gap.", "The bands have an overlap of 1.34 eV, against an overlap of 1.34 eV without spin–orbit coupling. A narrow gap or an overlap can change much with the method, and these results with it.", "Within 0.3 eV of their bottom, the conduction bands have minima at X (3 valleys). Valleys with a barrier of under 15 meV between them count as one.", "BoltzTraP2 interpolated the bands from 796 k-points that symmetry leaves distinct, and misses further points in and around the overlap by about 1 meV.", "If the real crystal has a gap, even HSE06 may leave it too narrow or closed, since the structure was relaxed without one, which can move the bonds that set it.", "The undoped values hang on the overlap, and the coefficient above all on the assumption that electrons and holes have the same relaxation time.", "No doping that was calculated gives the coefficient the carriers' own sign, so they have no power factor."]}, "run_times": {"this_property": ["r²SCAN+SOC single point with band energies, 4 runs (2 atoms, 2,048 k-points): from 9 s (bands at 70 k-points) to 13 s (bands at 251 k-points) on 4 vCPUs (AMD EPYC), summing to 46 s.", "BoltzTraP2, band interpolation and Boltzmann transport (2 atoms, 7 bands, 796 irreducible k-points): 98 s on 4 vCPUs (AMD EPYC).", "BoltzTraP2, band interpolation and search for valleys (2 atoms, 7 bands, 796 irreducible k-points): 87 s on 4 vCPUs (AMD EPYC).", "Together these used 15 vCPU-minutes."]}}